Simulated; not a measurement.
{"formula": "Rb2KBi", "space_group": "P6_3/mmc", "property": "refractive index and optical absorption", "method": {"name": "r²SCAN+rVV10 by independent particles, moved to HSE06's gap, without excitons, local fields, phonons or spin–orbit coupling", "program": "dft", "known_error": "In our test on PbTe, whose gap spin–orbit coupling nearly closes, this method falsely made it a solar cell of 28% efficiency."}, "notes": ["If p, d or f levels of Bi form a band edge, spin–orbit coupling mixes them, which can brighten a weak or forbidden transition, though not one that parity forbids, and can shrink the spread between polarisations.", "The remaining notes are on the crystal's structure and ground state.", "Without spin–orbit coupling, the gap in r²SCAN+rVV10 of a compound of Pb, Bi or Po can be far wider than the real one, as it is in PbTe and Bi₂Te₃.", "With spin–orbit coupling a gap in r²SCAN+rVV10 is usually too narrow, so it needn't be nearer the real one than the gap without."], "caution": "Some of these results are doubtful; see the notes after them.", "structure": {"cell": {"a": 6.223, "c": 11.413}, "sites": [["Rb", "4f", "1/3", "2/3", 0.5839], ["K", "2b", 0, 0, 0.25], ["Bi", "2c", "1/3", "2/3", 0.25]], "relaxed_in": "r²SCAN+rVV10", "starting_structure": "a calculated one, made by putting other elements into a structure from the Materials Project or the Crystallography Open Database and relaxing it with the learned potential PET-OMat"}, "values": {"refractive_index_at_long_wavelengths": 2.79, "electronic_permittivity": 7.77, "refractive_index_at_589_nm": 2.49, "refractive_index_at_589_nm_by_polarisation": {"across c": 2.53, "along c": 2.39}, "birefringence_at_long_wavelengths": 0.188, "birefringence_at_589_nm": 0.142, "abbe_number": null, "onset_of_direct_absorption_at_1_per_μm_eV": 0.63, "onset_above_band_gap_eV": 0.22, "onset_of_direct_absorption_at_10_per_μm_eV": 1.74, "direct_absorption_at_589_nm_per_μm": 33, "efficiency_of_an_ideal_solar_cell_0.5_μm_thick_by_direct_absorption_percent": 9.5}, "ground_state": {"method": "r²SCAN+rVV10", "program": "dft", "energy_above_hull_meV_per_atom": 1, "magnetic_order": "none"}, "notes_on_the_results": {"notes": ["Spin–orbit coupling takes much of HSE06's gap, so this spectrum, which lacks it, may be far from the real one.", "Every transition is moved up by 0.12 eV, which makes the least direct gap 0.46 eV, as in HSE06. The band gap in HSE06 is 0.41 eV, and without phonons nothing is absorbed between the two.", "The transition across r²SCAN+rVV10's least direct gap, at Γ, is forbidden or nearly so: its Kane energy 2|p|²/m is under 0.01 eV. The first transition at that point whose mean Kane energy is 1 eV or more lies 0.08 eV higher.", "Some polarisation reaches 1 per μm at 0.56 eV, and at 0.66 eV all of them do, a spread of 0.10 eV. By axis, it is first reached at 0.66 eV across c and 0.56 eV along c.", "Up to 7 eV, the mean ε₂, smoothed by 0.1 eV, has peaks of 8.8 at 2.0 eV, 9.2 at 2.8 eV and 2.7 at 6.6 eV.", "Light of 589 nm lies above the direct gap, so the index there is the real part of a complex one, which we haven't tested and which can change fast with the wavelength. The mean index doesn't rise from 656 nm to 486, where it is 3.54 and 2.99, so it has no Abbe number.", "Sunlight (AM1.5G) offers 66.9 mA/cm² above the band gap of 0.41 eV, of which a film 500 nm thick on a mirror, with no reflection at its front, absorbs 62.3. With only the radiative loss of a perfect absorber with that gap, a film's efficiency would be 9.5%.", "Spin–orbit coupling, which is left out, leaves little or no band gap, and may move the onsets too. A solar cell's efficiency could be far from this one.", "The onsets share the error of HSE06's gap. In our tests on 27 semiconductors to which it gave under 1 eV, HSE06 missed the measured gap by 0.2 eV on average.", "The remaining notes are on the crystal's structure and ground state.", "Spin–orbit coupling takes the ground state's density of states at the Fermi level from 0.00 to 0.23 per eV per atom."]}, "run_times": {"this_property": ["HSE06 single point with band energies, 2 runs (8 atoms, 75 k-points): 26 s (bands at 6 k-points) and 26 s (bands at 3 k-points) on 16 vCPUs (AMD EPYC).", "r²SCAN+rVV10 single point with independent-particle optics (8 atoms, 108 k-points, 105 bands, k·p interpolation between the k-points): 25 s on 4 vCPUs (AMD EPYC).", "r²SCAN+rVV10 single point with independent-particle optics (8 atoms, 108 k-points, 1 k-point for the optics, 13 empty bands): 17 s on 4 vCPUs (AMD EPYC).", "Together these used 17 vCPU-minutes."]}}